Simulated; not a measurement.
{"property": "binding energies and charge levels of a defect pair", "host": "In₀.₅Ga₀.₅As, with In and Ga in alternate (001) planes (the real alloy is mostly random)", "formula": "InGaAs2", "space_group": "P-4m2", "defect": "S on a site of As next to Zn on a site of Ga", "symbol": "S_As–Zn_Ga", "method": "The defects' values and the gaps are calculated by DFT, and not measured. The main ones are the hybrid HSE06's, with r²SCAN's beside them where those were obtained. The program is the DFT code, a plane-wave PAW code, at 420 eV, with one mean-value k-point in each supercell. In every functional the cell is held at r²SCAN's lattice, and the host's sites and the distances between them are r²SCAN's. At each charge r²SCAN relaxed many starts in the small cell (sites, bonds made or broken, spins and random moves), and the best of those in the main cell. HSE06 then relaxed the best few at the charges that might be stable, with further starts where a carrier might settle on one atom. In the main cell the lowest states' energies add r²SCAN's change from that k-point to a 2×2×2 mesh. Charged cells have Kumagai and Oba's correction (Phys. Rev. B 89, 195205), by our own code, with the static permittivity. Band edges are the perfect crystal's in the same functional, a hybrid's from a coarse mesh plus r²SCAN's change to a fine one, and they aren't shifted to the measured gap. As a check of the size, r²SCAN's lowest structures were relaxed again in the large cell. There is no spin–orbit coupling, dispersion term or vibrational energy. Each run's spin is collinear and fixed. Open shells with no net spin were tried only on dangling bonds in a covalent crystal, or where some moments had turned over by themselves. Holes on separate anions were mostly tried only with parallel spins, so their net spin is undecided.", "known_error": "Against 60 measured levels of pairs, most of them in Si and none a deep one in an oxide, this method's HSE06 missed by 0.09 eV on average and by at most 0.42, so close levels or spins may be in the wrong order, and 14 of the 60 came out metastable or at or beyond a band's edge. Against 18 measured binding energies HSE06 missed by 0.21 eV on average and by at most 0.74, nearly always binding too strongly. Other functionals' values weren't checked against measurements. Levels in wide-gap oxides and nitrides are probably less sure, since they move with the share of exact exchange. The large cell moved about 95% of r²SCAN's levels and bindings by 0.09 eV or less, though it tends to move a layered host's further. Searching 61 defects again, with three times the random moves, found a lower state in HSE06 for 5 of them, by 0.2 to 0.5 eV, and at 7 of 183 stable charges.", "definitions": "The two parts are nearest neighbours of their kinds of site, and an interstitial lies beside its partner or on an atom beside it. A binding energy is the separate parts' energy less the pair's, so it's positive where they attract. At a fixed charge the parts share it in the cheapest way that their counted states allow, which may leave a hole (h⁺) or an electron (e⁻) to the crystal. At a given Fermi level each has its own stable charge, and electrons come and go at that level. A neutral defect is the lowest of its neutral state and its charged ones with their carriers given to the crystal, at the band's edge or self-trapped. Each charge has the lowest sites, shape and spin that were found for it, so a level may join states on unlike sites. Levels are thermodynamic. Stable charges, structures and unlabelled values are HSE06's. A level at or just beyond an edge is of a localised state, and may lie inside the real gap, above all where HSE06's is too narrow. Another functional's values are for the same charges, from its own valence band, and may lie outside its own gap. They're left out where no such state was obtained in it, or its lowest isn't counted. A state isn't counted if a carrier has over 30% of its weight spread on the far half of the atoms, so shallow, hydrogen-like levels are missing, and such a donor or acceptor shows as charged across the gap. Nor is one in which the host breaks down at an extreme charge, by joining its anions with more holes than the parts bring or by further atoms leaving their sites, though most that have a milder charge's shape do count, as do most pairs with v_O at +2. Such states weren't searched in full. A state's energy is its cell's less the perfect cell's, with its electrons exchanged at the valence band's top and no reservoir for its atoms. Its nearest atoms are in Å from its middle. An atom's moment is the spin in its share of the cell, which can be a neighbour's dangling bond's. A small v is a vacancy.", "notes_with_values_in_HSE06_unless_they_name_another_method": [], "band_gap_eV": {"HSE06": 0.63, "r2SCAN": 0.29}, "binding_energies": {"at_fixed_charge": [{"reaction": "S_As(+1) + Zn_Ga(-1) → S_As–Zn_Ga(0)", "binding_eV": {"HSE06": 0.53, "r2SCAN": 0.5, "r2SCAN_in_the_large_cell": 0.49}}], "by_fermi_level_in_HSE06": [{"fermi_level": "the valence band's top", "reaction": "S_As(+1) + Zn_Ga(-1) → S_As–Zn_Ga(0)", "binding_eV": {"HSE06": 0.53}}, {"fermi_level": "mid-gap", "reaction": "S_As(+1) + Zn_Ga(-1) → S_As–Zn_Ga(0)", "binding_eV": {"HSE06": 0.53}}, {"fermi_level": "the conduction band's bottom", "reaction": "S_As(+1) + Zn_Ga(-1) → S_As–Zn_Ga(0)", "binding_eV": {"HSE06": 0.53}}], "between_neutral_defects_in_HSE06": {"binding_eV": {"HSE06": 1.15}, "with_their_carriers_in_the_crystal": ["S_As(+1)", "Zn_Ga(-1)"]}, "further_apart_in_r2SCAN": {"charge": 0, "about": "Some pairings beyond nearest neighbours, on the nearest pair's kinds of site, each relaxed once at its spin, with no search. A negative energy means that it's bound more strongly.", "pairings": [{"sites_apart_Å": 4.84, "energy_above_the_nearest_pair_eV": {"r2SCAN": 0.28}}, {"sites_apart_Å": 5.01, "energy_above_the_nearest_pair_eV": {"r2SCAN": 0.3}}]}}, "stable_charges_in_HSE06": [0], "charge_transition_levels": [], "parts_alone": {"S_As": {"stable_charges_in_HSE06": [1], "charge_transition_levels": []}, "Zn_Ga": {"stable_charges_in_HSE06": [-1], "charge_transition_levels": []}}, "states": [{"method": "HSE06, with r²SCAN's change to the finer mesh in its energy", "charge": 0, "stable_for_fermi_levels_eV": [0.0, 0.63], "net_spin_μB": 0, "structure": "One S lies on a 4-fold site of As, with 1 Ga at 2.45 Å, 1 Zn at 2.59 Å and 2 In at 2.60 Å. One Zn lies on a 4-fold site of Ga, with 3 As at 2.47 to 2.48 Å and 1 S at 2.59 Å. Those two atoms are 2.59 Å apart.", "energy_eV": {"HSE06": 4418.717}, "of_which_Kumagai_Oba_correction_eV": 0, "nearest_atoms": ["S -1.09 0.00 -0.70", "Zn 1.09 0.00 0.70", "Ga -3.10 0.00 0.68", "As 1.05 -2.08 2.04", "As 1.05 2.08 2.04", "As 3.14 0.00 -0.67", "In -1.01 -2.07 -2.27", "In -1.01 2.08 -2.27"]}], "search": {"charges_tried": [-2, -1, 0, 1, 2], "r2SCAN_relaxations_in_the_small_cell": 204, "r2SCAN_relaxations_in_the_main_cell": 12, "HSE06_relaxations": 1}, "host_crystal": {"lattice": "relaxed in r²SCAN", "primitive_cell_Å": ["4.1527 0.0000 0.0000", "0.0000 4.1527 0.0000", "0.0000 0.0000 5.9236"], "atoms_Å": ["In 0.0000 0.0000 0.0000", "Ga 2.0764 2.0764 2.9618", "As 0.0000 2.0764 1.5987", "As 2.0764 0.0000 4.3249"], "static_permittivity_in_r2SCAN_xx_yy_zz": [13.7, 13.7, 13.3], "supercells": {"small": {"atoms": 64, "nearest_image_Å": 11.7}, "main": {"atoms": 216, "nearest_image_Å": 17.6, "matrix": [[3, -3, 0], [3, 3, 0], [0, 0, 3]], "k_point": [0.23, -0.23, -0.25]}, "large": {"atoms": 408, "nearest_image_Å": 24.2}}}, "run_times": ["search of many r²SCAN relaxations, four at a time, in the small cell, 9 runs (64 atoms): 1,061 to 2,970 s each on 16 vCPUs (AMD EPYC).", "r²SCAN relaxation, in the main cell, 15 runs: 7 to 23 s each on one H100.", "HSE06 band edges, in the primitive cell (4 atoms): 13 s on 32 vCPUs (AMD EPYC).", "r²SCAN band edges, in the primitive cell, 2 runs (4 atoms): 5 to 14 s each on 32 vCPUs (AMD EPYC).", "HSE06 relaxation, in the main cell, 2 runs: 20 s each on one H100.", "r²SCAN single point, in the main cell on 2×2×2 k-points, 8 runs: 12 to 13 s each on one H100.", "r²SCAN single point, in the main cell: 6 s on one H100.", "r²SCAN relaxation, in the large cell, 2 runs: 15 to 21 s each on one H100."]}